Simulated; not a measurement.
{"material": "amorphous As₄₁Ge₁₄Se₄₅", "family": "chalcogenide glasses", "design": {"Ge": 14, "As": 41, "Sb": 0, "Si": 0, "Ga": 0, "chalcogens": {"Se": 100}}, "nominal_atomic_percent": {"As": 41, "Ge": 14, "Se": 45.0}, "method": "A learned potential (a NEP fitted to r²SCAN-D3) cooled 16 melts of about 400 atoms from 1400 K at 0.5 K/ps in LAMMPS. The melts were cooled under 0.1 GPa, which was then released. The densities and neighbours are the potential's, at 300 K, over the 16 that stayed amorphous. The mean coordination counts an atom's neighbours, which lie within 1.18 times the sum of the covalent radii. The neighbours are counted in the same way. The rest are means over small cells, which the potential quenched faster. r²SCAN-D3 in the DFT code relaxed the atoms without spin, in a cell whose volume the potential had set, and HSE06 was run on the result. A gap lies between a cell's highest filled and lowest empty levels at Γ. The gap without tail states leaves about four orbitals per hundred atoms out of each band. The formation energy is from the elements' crystals, with no correction. The quench is many orders of magnitude faster than any real melt's, and the glass has no hydrogen or pores, so a deposited film may be denser or lighter. This composition may crystallise or unmix when it is really melted. In tests r²SCAN-D3 lowered the potential's resting cells by 20 to 75 meV/atom, so the potential's structures are approximate.", "check_against_measurements": {"summary": "This method's density was compared with 44 bulk chalcogenide glasses. It was 5% low on average and 12% low at worst, and a change between any two was off by 4.4% (root mean square). Between like glasses of one series it did no better than keeping the volume of an atom constant. The error follows the composition, for a reason that is unchecked. Ge–As–Se glasses with at most 25% Ge and at least 60% Se were 6 to 10% too light and GeS₂ 12%, while selenides with 33 to 40% Ge were within 2%, glasses with Ga within about 3%, and tellurides 0 to 5% too light. The number density is the same quantity over the known mean mass, so it has the same errors. No deposited film was compared, and nor was any gap, formation energy or coordination number.", "properties": {"density": {"bar": "met", "least_change_taken_as_resolved": "13%"}, "number density": {"bar": "met", "least_change_taken_as_resolved": "13%"}}}, "density_g_per_cm3": {"mean": 4.275, "standard_error": 0.012}, "atoms_per_nm3": {"mean": 33.689, "standard_error": 0.091}, "mean_coordination": {"mean": 2.707, "standard_error": 0.002}, "formation_energy_ev_per_atom": {"mean": -0.049, "standard_error": 0.005}, "r2scan_gap_ev": {"mean": 0.934, "standard_error": 0.108}, "r2scan_gap_without_tail_states_ev": {"mean": 1.602, "standard_error": 0.037}, "hse06_gap_ev": {"mean": 1.333, "standard_error": 0.134}, "hse06_gap_without_tail_states_ev": {"mean": 2.082, "standard_error": 0.043}, "each_glass_density_g_per_cm3": [4.316, 4.241, 4.302, 4.342, 4.303, 4.286, 4.282, 4.286, 4.268, 4.329, 4.185, 4.194, 4.266, 4.304, 4.288, 4.211], "neighbours": {"As": {"As": {"number": 1.643, "distance_angstrom": 2.514}, "Ge": {"number": 0.248, "distance_angstrom": 2.485}, "Se": {"number": 1.133, "distance_angstrom": 2.431}}, "Ge": {"As": {"number": 0.725, "distance_angstrom": 2.485}, "Ge": {"number": 0.054, "distance_angstrom": 2.491}, "Se": {"number": 3.186, "distance_angstrom": 2.398}}, "Se": {"As": {"number": 1.032, "distance_angstrom": 2.431}, "Ge": {"number": 0.991, "distance_angstrom": 2.398}, "Se": {"number": 0.003, "distance_angstrom": 2.37}}}, "small_cells": {"asked": 6, "relaxed": 6, "with_hse06": 6, "whose_relaxation_ended_early": 0, "with_crystalline_order": 0}, "run_times": ["a learned potential's quench at 0.5 K/ps in LAMMPS, 4 melts to a run, 4 runs (400 atoms): 6,891 to 6,949 s each on 4 vCPUs (AMD EPYC).", "a learned potential's quench of 6 small cells in LAMMPS (78 atoms): 164 s on 4 vCPUs (AMD EPYC).", "r²SCAN-D3 relaxation, 6 runs (78 to 79 atoms): 145 to 352 s each on 16 vCPUs (AMD EPYC, Intel Xeon).", "r²SCAN-D3 single point, 6 runs (78 to 79 atoms): 10 to 34 s each on 16 vCPUs (AMD EPYC, Intel Xeon).", "HSE06 single point, 6 runs (78 to 79 atoms): 29 to 44 s each on 16 vCPUs (AMD EPYC)."]}